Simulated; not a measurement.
{"fragment": "Mo(CH3C(CH2)(CH3)N)((CH3)3CN)", "formula": "MoC8H17N2", "face": "β-Mo₂N(001)", "about": "Part of a network of reactions for the thermal atomic layer deposition of Mo2N on itself. The slab was cut from the crystal at rev-vdW-DF2's lattice (a = 4.244, c = 7.987 Å), and is 10.3 Å thick, with its lowest 67% of atoms held and Mo and N outermost. In rev-vdW-DF2 it had the lowest surface energy of 12 endings with the film's own formula, of 8 low-index faces that aren't polar, each in its smallest cell. In rev-vdW-DF2's tests of this slab with Cl, CO and an adatom, a finer k-mesh than the energies' moved an energy of adsorption by up to 0.03 eV (1.3%), a wider cell (where the site was the same) by 0.01 eV (0.4%), and more held layers by 0.01 eV (0.6%), where the percentages are of those energies' mean size. In rev-vdW-DF2 3.5% of the bulk crystal's phonon modes are imaginary, down to 125i cm⁻¹, so it may distort, though this slab didn't. By that functional's static energies this ending would take up more N wherever the film is stable, so a lone fragment here binds to a face that would probably be partly covered. Vibrations are taken on a rigid slab, so by the reduced mass the stretch of a bond to one of its N, other than H's, can be a quarter or more too low. The film is taken to be this form of the crystal, though it may grow in another, or be amorphous.", "method": "Plane-wave PAW DFT. rev-vdW-DF2 made the structures and vibrations, from starts that learned potentials proposed, and r²SCAN+rVV10, optB88-vdW and RPBE are single points on those structures. optB88-vdW is close kin to rev-vdW-DF2, so their agreement shows little, and RPBE has no dispersion, so it binds large fragments too weakly. A star marks what is adsorbed. Each fragment is alone in its cell on a clean face, where a film that grows is crowded and rough. Energies are electronic, with no zero-point energy unless they say so. The slab is Mo108N54, with its lowest 108 atoms held, in a cell of 1.62 nm² by 27.5 Å, with a dipole correction. Its k-mesh is 2×2 shifted for structures and 2×2 shifted for energies, which are extrapolated from a Gaussian smearing of 0.2 eV. Each energy had a search for lower electronic states. rev-vdW-DF2's also tested for a magnet, and the other methods have spin only where it found one. Free molecules and solids were relaxed in rev-vdW-DF2 too, in cells and meshes of their own, and each method has one cutoff for them and the slab. Atoms count as bonded within 1.22 times the sum of their covalent radii plus 0.1 Å, and hollows of different stacking aren't told apart. Wavenumbers are with the slab held still, so by the reduced mass the stretch of a bond to one of its atoms is too low, by up to about half where that atom is much the lighter.", "search": "The learned potential PET-MAD relaxed 112 starts, which were made by docking it at random sites. It then tried 96 changes to the lowest. Another learned potential relaxed 144 more starts. DFT relaxed 4 of the proposed structures.", "known_errors": ["Against 9 binding energies of H, O and small molecules on Ru, Rh and Ir, derived from measurements, the mean absolute error was 0.33 eV (29% of the mean size) in rev-vdW-DF2, 0.49 (43%) in r²SCAN+rVV10, 0.33 (29%) in optB88-vdW and 0.29 (25%) in RPBE. In rev-vdW-DF2, all of them were too strong. RPBE's error is mostly that of NH₃ and two alkanes, which it binds too weakly or not at all. In rev-vdW-DF2, 7 differences between them of over 0.2 eV (0.61 on average) were 25% off, and 100% had the right sign. So rev-vdW-DF2 missed our pass mark (0.2 eV and 25%, with differences under 50% off and 85% right in sign). Trends between faces are barely tested. No measured case had a halogen, a precursor or a large ligand, or was on Mo or a compound.", "In all 26 whole reactions that were checked against tabulated enthalpies (of metal halides, carbonyls and RuO₄), all four methods put the way from the gaseous precursor to the film too far uphill, by a mean 1.6 to 1.9 eV a molecule (47% to 57% of the mean size). Their spread doesn't show this error, and how it's shared among the steps is unknown.", "A random 75 early fragments were searched again, about three times as hard and from another seed. In rev-vdW-DF2 that found a state over 0.1 eV lower (3% of a mean formation energy) in 6 of them, by at most 0.8 eV. The larger ones among them had had about 50 to 65 starts on PET-MAD, where later ones have 112."], "first_starts_that_became_something_else_on_PET-MAD": {"Mo(cyclo[C(CH3)2CH2N])((CH3)3CN)*": 6}, "formation_energy_eV": {"reaction": "Mo(solid) + 8 CH4(g) + 2 NH3(g) → Mo(CH3C(CH2)(CH3)N)((CH3)3CN)* + 10.5 H2(g)", "rev-vdW-DF2": 3.72, "r²SCAN+rVV10": 4.27, "optB88-vdW": 3.41, "RPBE": 7.46, "range": "4.05 eV, 86% of their mean size (0.86 eV without RPBE)", "signs": "agree"}, "in_rev-vdW-DF2": {"bonded": "Mo to 4 Mo; C to 1 Mo; N to 1 Mo (×2)", "bonds_to_the_slab_Å": {"Mo1–Mo(s)": [2.65, 2.66, 2.74, 2.79], "C2–Mo(s)": [2.23], "N14–Mo(s)": [2.05], "N28–Mo(s)": [2.06]}, "own_bonds_Å": {"C2–C5": 1.56, "C5–C6": 1.54, "C5–C10": 1.54, "Mo1–N14": 1.93, "C5–N14": 1.46, "C15–C19": 1.54, "C19–C20": 1.54, "C19–C24": 1.54, "Mo1–N28": 1.93, "C19–N28": 1.46}, "bader_charge_e": -1.19, "bader_charges_e": {"Mo1": 0.83, "C2": -0.31, "C5": 0.38, "C6": 0.02, "C10": 0.01, "N14": -1.14, "C15": 0.01, "C19": 0.39, "C20": 0.01, "C24": 0.01, "N28": -1.15}, "work_function_eV": {"clean": 4.16, "with_it": 3.72}, "d_band_centre_of_the_bonded_atoms_when_clean_eV": -0.32, "largest_move_of_a_slab_atom_Å": 0.17, "wavenumbers_cm-1": "38 63 68 75 115 124 137 171 186 202 217 239 243 245 265 278 291 301 312 316 351 378 384 449 491 502 508 548 573 591 625 770 782 868 879 887 894 921 965 983 987 1009 1021 1027 1029 1128 1147 1163 1186 1191 1192 1286 1298 1315 1338 1349 1368 1404 1405 1414 1415 1422 1425 1435 1439 1441 1450 2756 2789 2832 2878 2920 2922 2929 2958 2963 2967 2986 2988 3000 3005 3013 3015 3019", "poses_and_their_eV_above_it_on_the_structures_mesh": [["Mo to 4 Mo; C to 1 Mo; N to 1 Mo (×2)", 0.0], ["Mo to 4 Mo; C to 1 Mo; N to 1 Mo (×2)", 0.14], ["Mo to 4 Mo; C to 1 Mo; N to 1 Mo (×2)", 0.26]], "structure_Å": "Mo1 0.00 0.00 1.52; C2 -3.86 -1.68 2.04; H3 -4.83 -1.71 2.57; H4 -3.33 -2.60 2.33; C5 -3.05 -0.47 2.60; C6 -2.50 -0.80 4.00; H7 -3.32 -1.06 4.69; H8 -1.96 0.07 4.42; H9 -1.81 -1.65 3.93; C10 -3.95 0.78 2.71; H11 -4.75 0.63 3.46; H12 -3.36 1.67 2.98; H13 -4.46 0.94 1.74; N14 -1.91 -0.14 1.74; C15 3.68 1.16 3.04; H16 3.06 2.07 3.06; H17 4.34 1.20 2.15; H18 4.33 1.16 3.93; C19 2.80 -0.10 2.98; C20 1.94 -0.19 4.25; H21 1.30 0.70 4.34; H22 1.30 -1.09 4.21; H23 2.56 -0.24 5.16; C24 3.69 -1.35 2.88; H25 4.38 -1.24 2.01; H26 4.32 -1.47 3.77; H27 3.07 -2.25 2.75; N28 1.90 -0.01 1.84; Mo(s) -2.04 0.00 -0.30; Mo(s) 2.19 0.02 -0.21; Mo(s) 0.11 -2.00 -0.22; Mo(s) 0.06 2.02 -0.21; Mo(s) -4.19 -2.03 -0.14"}, "doubts": ["Some of these results are doubtful; see the notes after them."], "notes_on_the_results": {"doubts": ["It had the program's warning on its electronic state: density in vacuum."]}, "run_times": ["a search for a fragment's poses with the learned potential PET-MAD (190 atoms): 1,749 s on 16 vCPUs (AMD EPYC).", "relaxations with a learned potential, and not DFT (190 atoms): 42 s on one shared H100.", "rev-vdW-DF2 relaxation of a slab, 5 runs (162 to 190 atoms): 446 to 1,554 s each on 16 vCPUs (AMD EPYC, Intel Xeon).", "rev-vdW-DF2 single point on a slab, with a search for lower electronic states, 3 runs (162 to 190 atoms): 73 to 807 s each on 16 vCPUs (AMD EPYC, Intel Xeon).", "r²SCAN+rVV10 single point on a slab, with a search for lower electronic states, 2 runs (162 to 190 atoms): 229 to 263 s each on 16 vCPUs (AMD EPYC).", "optB88-vdW single point on a slab, with a search for lower electronic states, 2 runs (162 to 190 atoms): 88 to 136 s each on 16 vCPUs (AMD EPYC, Intel Xeon).", "RPBE single point on a slab, with a search for lower electronic states, 2 runs (162 to 190 atoms): 68 to 91 s each on 16 vCPUs (AMD EPYC).", "rev-vdW-DF2 force constants of an adsorbate by finite differences in the DFT code, 5 runs (190 atoms): 2,194 to 3,858 s each on 16 vCPUs (AMD EPYC, Intel Xeon)."]}